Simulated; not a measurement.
{"formula": "MgZn(TeO3)2", "space_group": "C2/c", "property": "Bader charges", "method": {"name": "r²SCAN, with Bader's analysis of the density", "program": "our DFT code", "known_error": "In our tests on over 100 crystals, our DFT code's and VASP's mean charges of an element differed by 0.01 e in the median, and by about 0.3 e at most, in perchlorates, where our DFT code's match a calculation with all the electrons."}, "notes": ["Sites are numbered by element in the order of the structure's list, and are given only where an element's atoms differ by 0.05 e or more.", "A Bader charge is not an oxidation state: in a salt it's usually smaller, and in an alloy it also counts how the atoms share the space.", "Our own script averages the atoms' charges, and gives any maximum of the density on a bond between two like atoms of a non-metal or metalloid to those atoms.", "The values leave out spin–orbit coupling.", "The remaining notes are on the crystal's structure and ground state.", "The gap in r²SCAN is typically 20 to 30% too narrow, by our tests."], "values": {"mean_charges_e": {"Mg": 1.77, "Zn": 1.36, "Te": 2.35, "O": -1.31}, "charges_of_unlike_sites_e": {"O1": -1.34, "O2": -1.25, "O3": -1.33}, "mean_basin_volumes_Å3": {"Mg": 5.2, "Zn": 10.9, "Te": 17.8, "O": 15.3}}, "structure": {"cell": {"a": 9.664, "b": 9.649, "c": 6.792, "beta": 114.84}, "sites": [["Mg", "4e", 0, 0.0576, 0.25], ["Zn", "4e", 0, 0.7427, 0.25], ["Te", "8f", 0.1893, 0.369, 0.2769], ["O", "8f", 0.0962, 0.1064, 0.6431], ["O", "8f", 0.1311, 0.3731, 0.9784], ["O", "8f", 0.1833, 0.1751, 0.3057]], "relaxed_in": "r²SCAN", "starting_structure": "a calculated one from the Alexandria database"}, "ground_state": {"method": "r²SCAN", "program": "our DFT code", "energy_above_hull_meV_per_atom": 81, "magnetic_order": "none"}, "run_times": {"this_property": ["Our DFT code, r²SCAN single point with Bader charges (20 atoms, 147 k-points): 12 s on 16 vCPUs (AMD EPYC)."]}}